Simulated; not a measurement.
{"formula": "Zr2FePdBi2", "space_group": "I-42d", "property": "effective masses", "method": {"name": "r²SCAN without spin–orbit coupling or phonons, as the bare bands' conductivity masses, averaged over each edge's carriers at 300 K", "program": "The DFT code and BoltzTraP2 26.3.1", "known_error": "We have no test on the edges of a gap that may lie between d levels, whose masses depend strongly on the functional."}, "notes": ["A carrier's mass is the harmonic mean over directions.", "The distance to the next band is the least at one k-point, among the states within 0.1 eV of the edge.", "Spin–orbit coupling on its heavy atoms can change the masses markedly.", "Spin–orbit coupling splits a degenerate valence top, and can make the holes' density-of-states mass lighter.", "Coordinates of k are in the reciprocal axes of the conventional cell.", "The remaining notes are on the crystal's structure and ground state.", "r²SCAN puts the magnetic metals Cr, Fe and Co too low in energy beside many of their compounds, so one that has been made can seem unstable, most of all where that element is among its competing phases."], "caution": "The crystal's structure or ground state is in some doubt; see the notes after the results.", "structure": {"cell": {"a": 6.357, "c": 12.594}, "sites": [["Zr", "8d", 0.2371, 0.25, 0.125], ["Fe", "4a", 0, 0, 0], ["Pd", "4b", 0, 0, 0.5], ["Bi", "8d", 0.7626, 0.25, 0.125]], "relaxed_in": "r²SCAN", "starting_structure": "a calculated one from the Open Quantum Materials Database"}, "values": {"electron_mass_mₑ": 1.1, "electron_masses_by_direction_mₑ": {"in the ab plane": 0.92, "along c": 1.5}, "electron_density_of_states_mass_mₑ": 1.5, "effective_density_of_conduction_states_at_300_K_per_cm3": 4.7e+19, "conduction_bottom_at": "near k = (0, 0, 0.76)", "distance_to_the_next_conduction_band_eV": 0.0, "hole_mass_mₑ": 1.8, "hole_masses_by_direction_mₑ": {"in the ab plane": 1.3, "along c": 9.2}, "hole_density_of_states_mass_mₑ": 5.8, "effective_density_of_valence_states_at_300_K_per_cm3": 3.5e+20, "valence_top_at": "zone-boundary point k = (0.5, 0.5, 0)", "distance_to_the_next_valence_band_eV": 0.0}, "ground_state": {"method": "r²SCAN", "program": "dft", "energy_above_hull_meV_per_atom": 54, "magnetic_order": "none"}, "notes_on_the_results": {"notes": ["Two bands meet at the valence top.", "The remaining notes are on the crystal's structure and ground state.", "Spin–orbit coupling narrows the gap in r²SCAN little, if at all. In our tests on such compounds of Pb, Bi or Po, that gap was typically 20 to 30% narrower than HSE06's, which may itself be too wide."]}, "run_times": {"this_property": ["r²SCAN single point with band energies, 3 runs (12 atoms, 5×5×5 k-mesh): from 29 s (bands at 2 k-points) to 44 s (bands at 22 k-points) on 4 vCPUs (AMD EPYC), summing to 1.8 min.", "r²SCAN single point with band energies, 4 runs (12 atoms, 5×5×5 k-mesh): from 22 s (bands at 162 k-points) to 57 s (bands at 320 k-points) on 16 vCPUs (AMD EPYC), summing to 2.5 min.", "BoltzTraP2, band interpolation and Boltzmann transport (12 atoms, 8 bands, 421 irreducible k-points): 17 s on 4 vCPUs (AMD EPYC).", "Together these used 48 vCPU-minutes."]}}